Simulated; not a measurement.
{"formula": "Ca2Pd5Cu2In", "space_group": "P4/mbm", "property": "dilute substitutional solute", "of": {"solute": "Zr"}, "method": {"name": "r²SCAN supercell, relaxed in a fixed cell and corrected for its strain", "program": "dft", "known_error": "In pure non-magnetic metals, plain r²SCAN missed 22 measured heats of solution by 0.13 eV on average and up to 0.5, 32 changes of volume by 0.6 Å³ and up to 3.8, with transition metals' the worst, and 18 bindings with a vacancy by 0.07 eV and up to 0.2, and all three heats at saturation were 0.3 to 0.7 eV too high; no compound was checked."}, "notes": ["One atom of Zr took the place of one of Ca or In or Pd or Cu in a supercell of 60 atoms that repeats every 9.5 Å, and the atoms were relaxed in the fixed cell. Each of five unlike sites was calculated.", "An element's sites are numbered in the order in which the structure lists them."], "structure": {"cell": {"a": 9.48, "c": 3.837}, "sites": [["Ca", "4g", 0.1741, 0.6741, 0], ["Pd", "2c", 0, 0.5, 0.5], ["Pd", "8j", 0.0676, 0.2075, 0.5], ["Cu", "4g", 0.3768, 0.8768, 0], ["In", "2a", 0, 0, 0]], "relaxed_in": "r²SCAN", "starting_structure": "a calculated one from the Alexandria database"}, "values": {"replaces": "Ca", "heat_of_solution_from_its_element_eV": -1.02, "chemical_potential_of_the_replaced_atom_for_that_heat_from_its_element_eV": -1.31, "heat_of_solution_at_saturation_eV": 0.98, "change_of_volume_Å3_per_solute_atom": -5.8}, "ground_state": {"method": "r²SCAN", "program": "dft", "energy_above_hull_meV_per_atom": 0, "magnetic_order": "none"}, "notes_on_the_results": {"notes": ["Its heat of solution on Ca is −1.02 eV, counted from ω-Zr (space group P6/mmm, lower in r²SCAN than its usual form), so dissolving it gives off heat. That is for the growth of the host that favours the solute most, with a chemical potential, counted from the element at 0 K, of −1.31 eV for Ca, in equilibrium with elemental Cu, solid CaPd₂ from the Materials Project and solid Pd₂CuIn from OQMD. The heat would be −0.61 eV on In, 0.69 eV on Pd2, 0.83 eV on Cu and 0.95 eV on Pd1, in the growth that favours each. So those differences needn't be site preferences. The Zr prefers the site of Ca to that of In by 0.42 eV where the host is grown poorest in Ca or In, the site of Ca to that of In by 0.32 eV where it is poorest in Pd, and the site of Ca to that of In by 0.44 eV where it is poorest in Cu. At saturation the heat on Ca is 0.98 eV, with chemical potentials, counted from the elements at 0 K, of −1.78 eV for Zr and −1.09 eV for Ca, in equilibrium with elemental Cu, solid CaPd₃In₂ from our own calculations, solid ZrPd₃ from the Materials Project and solid Ca₂Pd₃Cu from Alexandria. That heat depends on how stable solid CaPd₃In₂ and solid Ca₂Pd₃Cu really are, for which only a predicted structure was used. The higher the heat at saturation, the less dissolves.", "With the Zr on Ca, relaxing moves the nearest atoms: 3 Cu by 0.04 Å inwards on average; 10 Pd by 0.08 Å inwards on average. The Zr ends 0.04 Å off the site, and as nearest neighbours has 3 Cu at 2.70 to 2.80 Å and 10 Pd at 2.90 to 3.13 Å. By the cell's stress and the host's bulk modulus, each atom of Zr would shrink the crystal by 5.8 Å³, or 34% of a mean atom's volume. The Zr has next to no moment.", "On In the Zr would change the volume by +2.7 Å³, and has 8 Pd at 2.80 Å. On Pd2 it would change the volume by +11.3 Å³, and has 2 Cu at 2.64 Å, 4 Pd at 2.71 to 2.95 Å and 2 In at 2.97 Å. On Cu it would change the volume by +15.3 Å³, and has 6 Pd at 2.56 to 2.62 Å and 3 Ca at 3.00 to 3.11 Å. On Pd1 it would change the volume by +12.6 Å³, and has 4 Cu at 2.59 Å, 4 Pd at 2.75 Å and 4 Ca at 3.24 Å.", "No site between the atoms was calculated. Each cell was relaxed again after the Zr had been pushed 0.3 Å off its place, so that no symmetry could hold it. That gained no more than 0.02 eV. A lower form may still have been missed. Zero-point motion and the entropy of vibrations are left out."]}, "run_times": {"this_property": ["Choice of a supercell: 3 s on 16 vCPUs (AMD EPYC).", "r²SCAN single point, 13 runs: from 31 s (20 atoms, 450 k-points) to 3.6 min (60 atoms, 150 k-points) on 16 vCPUs, summing to 25 min.", "r²SCAN relaxation in a fixed cell, 15 runs (60 atoms, 3×3×3 k-mesh): from 31 s to 4.7 min (both of those: 5 steps) on 16 vCPUs, summing to 28 min.", "Together these used 14 vCPU-hours.", "Its runs, timed or not, include those on the perfect crystal, but not any shared ones behind its elements' energies and its competing phases."]}}